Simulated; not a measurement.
{"formula": "NiV4S8", "space_group": "C2/m", "property": "Raman spectrum", "method": {"name": "harmonic modes at Γ, from force constants by displacements in r²SCAN", "program": "The DFT code, with our own scripts for the modes and their symmetries", "known_error": "In our tests on 11 magnets with a gap, ten of them with a U, half of 62 measured Raman lines were met within 1.2%, and nine in ten within 3.8%; none of those crystals had an imaginary mode at Γ."}, "notes": ["Only a few kinds of bond are examined in naming a mode's motion, so it may also stretch others.", "The magnetic order has less symmetry than the atoms, and the modes are averaged over its domains, so any splitting that it causes is left out.", "Scattering by magnons is left out.", "A negative frequency is an imaginary one.", "Wavevectors q are in the reciprocal axes of the conventional cell.", "The remaining notes are on the crystal's structure and ground state.", "r²SCAN's large moments can open a gap in a chalcogenide or pnictide of Fe, Co or Ni that is really a metal, as FeSe is, though a real gap may also be over twice as wide.", "r²SCAN can choose the wrong magnetic order, or give one to a crystal that really has none."], "caution": "Some of these results are doubtful; see the notes after them.", "structure": {"cell": {"a": 11.195, "b": 6.789, "c": 7.993, "beta": 133.49}, "sites": [["Ni", "2a", 0, 0, 0], ["V", "4h", 0, 0.2805, 0.5], ["V", "4i", 0.2762, 0, 0.0391], ["S", "4i", 0.0136, 0, 0.318], ["S", "4i", 0.4415, 0, 0.6581], ["S", "8j", 0.2093, 0.2474, 0.1684]], "relaxed_in": "r²SCAN", "starting_structure": "a calculated one from the Materials Project"}, "values": {"lines_allowed_by_symmetry": 18, "strongest_line_cm-1": null, "strongest_line_percent_of_area": null, "strongest_line_efficiency_1e-9_per_cm_per_sr": null, "total_efficiency_1e-9_per_cm_per_sr": null, "lines": [{"frequency_cm-1": -245, "symmetry": "Bg", "kinetic_energy_and_motion": "V 74%, S 26%"}, {"frequency_cm-1": 121, "symmetry": "Ag", "kinetic_energy_and_motion": "V 70%, S 30%"}, {"frequency_cm-1": 145, "symmetry": "Bg", "kinetic_energy_and_motion": "V 63%, S 37%"}, {"frequency_cm-1": 162, "symmetry": "Ag", "kinetic_energy_and_motion": "V 64%, S 36%"}, {"frequency_cm-1": 176, "symmetry": "Bg", "kinetic_energy_and_motion": "V 69%, S 31%"}, {"frequency_cm-1": 216, "symmetry": "Ag", "kinetic_energy_and_motion": "S 75%, V 25%"}, {"frequency_cm-1": 249, "symmetry": "Bg", "kinetic_energy_and_motion": "S 81%, V 19%; stretches V–S"}, {"frequency_cm-1": 255, "symmetry": "Bg", "kinetic_energy_and_motion": "S 91%; stretches V–S"}, {"frequency_cm-1": 262, "symmetry": "Ag", "kinetic_energy_and_motion": "S 78%, V 22%; stretches V–S"}, {"frequency_cm-1": 265, "symmetry": "Ag", "kinetic_energy_and_motion": "S 95%"}, {"frequency_cm-1": 268, "symmetry": "Bg", "kinetic_energy_and_motion": "S 94%"}, {"frequency_cm-1": 274, "symmetry": "Ag", "kinetic_energy_and_motion": "S 52%, V 48%; stretches V–S"}, {"frequency_cm-1": 315, "symmetry": "Ag", "kinetic_energy_and_motion": "S 92%; stretches V–S"}, {"frequency_cm-1": 317, "symmetry": "Bg", "kinetic_energy_and_motion": "S 80%, V 20%; stretches V–S"}, {"frequency_cm-1": 335, "symmetry": "Ag", "kinetic_energy_and_motion": "S 92%; stretches V–S"}, {"frequency_cm-1": 346, "symmetry": "Ag", "kinetic_energy_and_motion": "S 91%"}, {"frequency_cm-1": 353, "symmetry": "Bg", "kinetic_energy_and_motion": "S 61%, V 39%; stretches V–S"}, {"frequency_cm-1": 408, "symmetry": "Ag", "kinetic_energy_and_motion": "S 59%, V 41%; stretches V–S"}], "optical_modes_by_where_symmetry_allows_them": {"Raman": "10Ag + 8Bg", "infrared": "7Au + 11Bu"}}, "ground_state": {"method": "r²SCAN", "program": "dft", "energy_above_hull_meV_per_atom": 22, "magnetic_order": "antiferromagnetic"}, "notes_on_the_results": {"notes": ["In frozen waves, with the same functional and other k-points, the mode nearest to the one at 245i cm⁻¹ lies at 286i, so that frequency is doubtful.", "The lines' areas aren't calculated. The DFT code gives a magnet's only in a GGA, and in PBEsol without a U this one has no gap, or almost none.", "An imaginary frequency means that in r²SCAN the crystal would distort along that vibration. Moving the atoms along the vibration at 245i cm⁻¹ would lower the space group to P-1.", "Its harmonic spectrum, by frozen waves, has a mode of 293i cm⁻¹ at q = (1, 0, 1/2), so the crystal may distort at 0 K, and all of this is for the undistorted structure. In a magnet with a gap, an imaginary mode of over half the spectrum's highest frequency may mean that the electrons' calculated state is itself unstable, or nearly so, to another order of charges or orbitals. Its size may then be far off, and it needn't show that the real crystal distorts.", "The remaining notes are on the crystal's structure and ground state.", "In its magnetic order, a distortion shifts atoms by up to 0.03 Å, which is averaged out in the structure that is given."]}, "run_times": {"this_property": ["r²SCAN finite-difference Γ-point phonons with their ground state (26 atoms, 96 k-points, spin-polarised): 61 min on 16 vCPUs (Intel Xeon).", "PBEsol single point (26 atoms, 24 k-points, spin-polarised): 24 s on 4 vCPUs (Intel Xeon).", "Together these used 16 vCPU-hours."]}}